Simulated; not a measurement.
{"formula": "Ba3TiAs4", "space_group": "Pnma", "property": "relaxed structure and formation energy", "method": {"name": "r²SCAN+rVV10", "program": "dft"}, "notes": ["A learned potential took the relaxation's first steps, and DFT finished it. No distortion of lower symmetry was looked for, except any that an order of spins or orbitals brings, so the crystal may be unstable against one.", "The hull is built from a list of measured and predicted phases of these elements, in the same method. Most of those were relaxed by a learned potential and then loosely by DFT, which in a few left the potential's cell as it was.", "In our tests the cohesive energies of 22 transition metals missed by 0.4 eV per atom on average, and a compound carries its elements' errors in proportion.", "A label such as Ba1 counts that element's sites, in the structure's order.", "Our list of phases has no other structure of this formula, so none was compared."], "caution": "Some of these results are doubtful; see the notes after them.", "values": {"formation_energy_eV_per_atom": -1.249, "energy_above_hull_meV_per_atom": 26, "cohesive_energy_eV_per_atom": 4.23, "band_gap_eV": 0.74, "gap_is_direct": true, "least_direct_gap_eV": 0.74, "density_g_per_cm3": 5.15, "volume_Å3_per_atom": 30.6, "magnetic_order": "none", "dimensions_of_bonding": 3, "is_polar": false, "nearest_neighbours_Å": {"Ti–As": 2.38, "As–As": 2.48, "Ba–As": 3.19}, "neighbours": {"Ba1": "7 As at 3.26 to 3.51 Å", "Ba2": "7 As at 3.19 to 3.56 Å", "Ti": "4 As (1 at 2.38, 1 at 2.41 and 2 at 2.56 Å) [TiAs₄, with angles of 101, 106, 110 and 126°]", "As1": "1 Ti at 2.41 Å and 6 Ba at 3.26 to 3.56 Å", "As2": "1 Ti at 2.38 Å and 5 Ba (2 at 3.19, 2 at 3.23 and 1 at 3.26 Å)", "As3": "1 As at 2.48 Å, 1 Ti at 2.56 Å (As–As–Ti 128°) and 5 Ba at 3.37 to 3.49 Å"}, "shortest_distances_of_other_pairs_Å": {"Ba–Ti": 3.71}, "lowest_mixture_of_other_formulas": [{"formula": "Ba2TiAs3", "space_group": "Cmcm", "share_of_atoms": 0.6, "formation_energy_eV_per_atom": -1.261, "structure_is_from": "Alexandria"}, {"formula": "Ba4TiAs4", "space_group": "P-43n", "share_of_atoms": 0.225, "formation_energy_eV_per_atom": -1.36, "structure_is_from": "the Materials Project"}, {"formula": "Ba3As4", "space_group": "Fdd2", "share_of_atoms": 0.175, "formation_energy_eV_per_atom": -1.213, "structure_is_by_analogy": true}], "energy_above_that_mixture_meV_per_atom": 26}, "structure": {"cell": {"a": 8.833, "b": 11.028, "c": 10.052}, "sites": [["Ba", "4c", 0.1613, 0.25, 0.0906], ["Ba", "8d", 0.044, 0.5474, 0.3118], ["Ti", "4c", 0.2673, 0.25, 0.5386], ["As", "4c", 0.0298, 0.25, 0.4201], ["As", "4c", 0.2034, 0.25, 0.7682], ["As", "8d", 0.125, 0.5438, 0.9716]], "relaxed_in": "r²SCAN+rVV10", "before_relaxation": {"source": "a calculated one from the Alexandria database", "space_group": "Pnma", "cell": {"a": 8.977, "b": 11.102, "c": 10.21}, "sites": [["Ba", "4c", 0.1617, 0.25, 0.0869], ["Ba", "8d", 0.0442, 0.5484, 0.3099], ["Ti", "4c", 0.2665, 0.25, 0.5382], ["As", "4c", 0.0303, 0.25, 0.4211], ["As", "4c", 0.2042, 0.25, 0.7668], ["As", "8d", 0.1241, 0.5448, 0.9696]]}}, "notes_on_the_results": {"notes": ["Through its 7 As, Ba1 shares faces with 6 Ba, edges with 2 Ba and 1 Ti, and corners with 8 Ba and 5 Ti. Through its 7 As, Ba2 shares faces with 4 Ba, edges with 4 Ba and 3 Ti, and corners with 10 Ba and 1 Ti. Through its 4 As, Ti shares edges with 7 Ba, and corners with 7 Ba.", "The formation energy is relative to bcc Ba, ω-Ti (lower in r²SCAN+rVV10 than its usual form) and grey As.", "No moments survive from a start with parallel spins.", "The band gap is direct, at Γ.", "At its size, the gap in r²SCAN+rVV10 is typically 20 to 40% too narrow, by our tests, and can be under half the real one."], "on_the_method": {"known_error": "On compounds with a large volume per atom in our tests, it missed measured formation enthalpies by 0.06 eV per atom and volumes by 1.7% on average. Its competing phases and elements may have used any of our builds. Put on one zero, their energies agreed within 0.13 meV per atom in nine of ten, but about one magnetic run in fifty ended in another state."}}, "run_times": {"relaxation_and_ground_state": ["The learned potential PET-MAD, first guess at the structure, which DFT may not use (32 atoms): 19 s on 4 vCPUs (Intel Xeon).", "r²SCAN+rVV10 single point, 3 runs (32 atoms): from 17 s (12 k-points, spin-polarised) to 22 s (64 k-points) on 16 vCPUs (Intel Xeon), summing to 58 s.", "r²SCAN+rVV10 relaxation (32 atoms, 24 k-points, 8 steps): 30 s on 16 vCPUs (Intel Xeon).", "r²SCAN+rVV10 single point with band energies, 2 runs (32 atoms, 36 k-points): 18 s (bands at 4 k-points) and 58 s (bands at 57 k-points) on 16 vCPUs (Intel Xeon).", "Together these used 45 vCPU-minutes."]}}